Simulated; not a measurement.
{"series": "Selective deposition: BuCHCH₂ [1-hexene] on each surface", "what_changes": "the surface", "about": "These values are gathered from the members' own records, and the series may have further members that aren't given here. A pair of members is compared in the methods that have both. The methods disagree on it if two put it in opposite orders, each by more than any stated margin, and it's otherwise too close to tell if one is within that margin. Signs are counted likewise. A percentage is null where the mean size is within the margin. Agreement between methods doesn't show that they're right.", "quantities": [{"quantity": "the whole molecule's adsorption energy, in eV", "methods_and_checks": ["Plane-wave PAW DFT on slabs in the DFT code. Learned potentials proposed the structures, r²SCAN+rVV10 converged them, and any other method is a single point on those. Energies have no zero-point terms. The fastest of the searched reactions is taken for each member, by transition-state theory at 250 °C and 10 Pa, so its sort can change along the series. No rate can exceed the gas's collisions with a site. A star marks what is bound to the surface, and an amorphous face is one small patch, whose sites may not be typical. A product can fall back until its by-product leaves, or until a further step uses it up, which is assumed to take a second. An H atom that splits off an arriving molecule on a metal is assumed not to return. This method's transition states missed our check against measurements: r²SCAN+rVV10 put 18 of 19, mostly of small molecules on silicon and metals, lower against the gas than experiments do, and was off by 0.38 eV on average (76% of their mean size, or 3.7 decades in a rate at 250 °C), and rev-vdW-DF2 by 0.30 eV (59%). A second check judged r²SCAN+rVV10's mean errors by pass marks that we fixed beforehand. Its measurements are mostly of small molecules, and its desorptions mostly of weakly bound ones, near 200 K. The 55 free-energy barriers to desorption from metals were 22% off, mostly too high, which passes, but is no better than guessing one value for all (rev-vdW-DF2 was 30% off, mostly too low, and misses). Without Au and Ag r²SCAN+rVV10's error is 32%, which would miss. The 31 on bare oxides and graphite were 18% off, which passes (rev-vdW-DF2 was 29% off, and misses). The 20 prefactors of desorption were 1.5 decades off, mostly too high, which only just passes, but is no better than guessing one value for all. The 16 free-energy barriers to a first reaction on metals were 26% off, mostly too low, which misses (rev-vdW-DF2 was 26% off, mostly too low, and misses). The 14 free-energy barriers to a layer's decomposition on metals were 51% off, mostly too high, which misses, and is no better than guessing one value for all (rev-vdW-DF2 was 50% off, and misses). The worst was four times too high, in a perfect layer that left its fragments no free site, and 3 more layers gave no value. The 10 chances that a precursor reacts at a collision were 4.2 decades off, too high in 8, which misses, and is no better than guessing one value for all (rev-vdW-DF2 was 4.0 decades off, too high in 8, and misses). About half of those references are our estimates from the dose that saturates a face, whereas the calculation is for its best site. The 12 chances that H₂ or CH₄ reacts at a collision with a metal were 1.6 decades off, too high in 12, which passes (rev-vdW-DF2 was 1.0 decades off, too high in 10, and passes). The 43 full layers' densities were 27% off, which misses. On metals the outcome was right for 42 of 43 molecules that react on heating, and 18 of 27 that leave whole, which misses. Another 5 of its slowest cases hadn't ended. No rate was checked for a precursor of Mo, Ru or Hf, on a native oxide, or for any precursor on a layer. These are calculated steps on ideal slabs, and no forecast of whether or where a film grows, even where the methods agree. A rule that we built on such steps called 22 of 50 published cases of selective deposition rightly (44%), where always saying “no selectivity” gets 25."], "members": [{"member": "amorphous Al₂O₃ with 7.2 OH per nm²", "r²SCAN+rVV10": -0.74, "rev-vdW-DF2": -0.68, "optB88-vdW": -0.9, "HSE06-D3(BJ)": -0.85, "ωB97M-V": -0.78}, {"member": "amorphous HfO₂ with 6.7 OH per nm²", "r²SCAN+rVV10": -0.88, "rev-vdW-DF2": -0.73, "optB88-vdW": -0.96, "HSE06-D3(BJ)": -1.03, "ωB97M-V": -0.94}, {"member": "amorphous SiO₂ with 4.1 OH per nm²", "r²SCAN+rVV10": -0.8, "rev-vdW-DF2": -0.67, "optB88-vdW": -0.98, "HSE06-D3(BJ)": -0.82, "ωB97M-V": -0.85}, {"member": "amorphous Si₃N₄ with 4.3 NH₂ and 4.3 NH per nm²", "r²SCAN+rVV10": -0.65, "rev-vdW-DF2": -0.61, "optB88-vdW": -0.8, "HSE06-D3(BJ)": -0.79, "ωB97M-V": -0.72}, {"member": "bare Cu(111)", "r²SCAN+rVV10": -0.95, "rev-vdW-DF2": -0.65, "optB88-vdW": -0.75}, {"member": "bare Mo(110)", "r²SCAN+rVV10": -2.31, "rev-vdW-DF2": -2.02, "optB88-vdW": -1.94}, {"member": "bare Ru(0001)", "r²SCAN+rVV10": -2.16, "rev-vdW-DF2": -1.77, "optB88-vdW": -1.66}, {"member": "bare TiN(100)", "note": "The bound molecule comes within 2.9 Å of its periodic image, so its energy includes that contact.", "r²SCAN+rVV10": -0.86, "rev-vdW-DF2": -0.69, "optB88-vdW": -0.86}, {"member": "bare W(110)", "r²SCAN+rVV10": -2.5, "rev-vdW-DF2": -2.09, "optB88-vdW": -1.96}, {"member": "methylated amorphous SiO₂ (a model of SiOCH), with 2.8 Si–CH₃ and 1.4 OH per nm²", "r²SCAN+rVV10": -0.67, "rev-vdW-DF2": -0.63, "optB88-vdW": -0.86, "HSE06-D3(BJ)": -0.76, "ωB97M-V": -0.7}], "agreement": {"margin": 0.03, "all methods": {"on_each_member's_sign": {"agree": 10, "disagree": 0}, "on_each_pair's_order": {"agree": 30, "disagree": 8, "too_close_to_tell": 7}}, "rev-vdW-DF2 against r²SCAN+rVV10": {"on_each_member's_sign": {"agree": 10, "disagree": 0}, "on_each_pair's_order": {"agree": 35, "disagree": 2, "too_close_to_tell": 8}, "mean_difference": 0.198, "mean_absolute_difference_as_percent_of_the_mean_size": 15.8, "mean_absolute_difference_in_changes_between_members_as_percent_of_their_mean_size": 21.0}, "optB88-vdW against r²SCAN+rVV10": {"on_each_member's_sign": {"agree": 10, "disagree": 0}, "on_each_pair's_order": {"agree": 32, "disagree": 8, "too_close_to_tell": 5}, "mean_difference": 0.085, "mean_absolute_difference_as_percent_of_the_mean_size": 18.9, "mean_absolute_difference_in_changes_between_members_as_percent_of_their_mean_size": 42.3}, "HSE06-D3(BJ) against r²SCAN+rVV10": {"on_each_member's_sign": {"agree": 5, "disagree": 0}, "on_each_pair's_order": {"agree": 7, "disagree": 0, "too_close_to_tell": 3}, "mean_difference": -0.102, "mean_absolute_difference_as_percent_of_the_mean_size": 13.6, "mean_absolute_difference_in_changes_between_members_as_percent_of_their_mean_size": 52.5}, "ωB97M-V against r²SCAN+rVV10": {"on_each_member's_sign": {"agree": 5, "disagree": 0}, "on_each_pair's_order": {"agree": 9, "disagree": 0, "too_close_to_tell": 1}, "mean_difference": -0.05, "mean_absolute_difference_as_percent_of_the_mean_size": 6.7, "mean_absolute_difference_in_changes_between_members_as_percent_of_their_mean_size": 16.9}}}, {"quantity": "the energy of the fastest reaction's top, from the reactants, in eV", "methods_and_checks": ["Plane-wave PAW DFT on slabs in the DFT code. Learned potentials proposed the structures, r²SCAN+rVV10 converged them, and any other method is a single point on those. Energies have no zero-point terms. The fastest of the searched reactions is taken for each member, by transition-state theory at 250 °C and 10 Pa, so its sort can change along the series. No rate can exceed the gas's collisions with a site. A star marks what is bound to the surface, and an amorphous face is one small patch, whose sites may not be typical. A product can fall back until its by-product leaves, or until a further step uses it up, which is assumed to take a second. An H atom that splits off an arriving molecule on a metal is assumed not to return. This method's transition states missed our check against measurements: r²SCAN+rVV10 put 18 of 19, mostly of small molecules on silicon and metals, lower against the gas than experiments do, and was off by 0.38 eV on average (76% of their mean size, or 3.7 decades in a rate at 250 °C), and rev-vdW-DF2 by 0.30 eV (59%). A second check judged r²SCAN+rVV10's mean errors by pass marks that we fixed beforehand. Its measurements are mostly of small molecules, and its desorptions mostly of weakly bound ones, near 200 K. The 55 free-energy barriers to desorption from metals were 22% off, mostly too high, which passes, but is no better than guessing one value for all (rev-vdW-DF2 was 30% off, mostly too low, and misses). Without Au and Ag r²SCAN+rVV10's error is 32%, which would miss. The 31 on bare oxides and graphite were 18% off, which passes (rev-vdW-DF2 was 29% off, and misses). The 20 prefactors of desorption were 1.5 decades off, mostly too high, which only just passes, but is no better than guessing one value for all. The 16 free-energy barriers to a first reaction on metals were 26% off, mostly too low, which misses (rev-vdW-DF2 was 26% off, mostly too low, and misses). The 14 free-energy barriers to a layer's decomposition on metals were 51% off, mostly too high, which misses, and is no better than guessing one value for all (rev-vdW-DF2 was 50% off, and misses). The worst was four times too high, in a perfect layer that left its fragments no free site, and 3 more layers gave no value. The 10 chances that a precursor reacts at a collision were 4.2 decades off, too high in 8, which misses, and is no better than guessing one value for all (rev-vdW-DF2 was 4.0 decades off, too high in 8, and misses). About half of those references are our estimates from the dose that saturates a face, whereas the calculation is for its best site. The 12 chances that H₂ or CH₄ reacts at a collision with a metal were 1.6 decades off, too high in 12, which passes (rev-vdW-DF2 was 1.0 decades off, too high in 10, and passes). The 43 full layers' densities were 27% off, which misses. On metals the outcome was right for 42 of 43 molecules that react on heating, and 18 of 27 that leave whole, which misses. Another 5 of its slowest cases hadn't ended. No rate was checked for a precursor of Mo, Ru or Hf, on a native oxide, or for any precursor on a layer. These are calculated steps on ideal slabs, and no forecast of whether or where a film grows, even where the methods agree. A rule that we built on such steps called 22 of 50 published cases of selective deposition rightly (44%), where always saying “no selectivity” gets 25."], "members": [{"member": "amorphous Al₂O₃ with 7.2 OH per nm²", "note": "O–H* + BuCHCH₂ → O–(BuCHCH₂·H)*.", "r²SCAN+rVV10": 0.74, "rev-vdW-DF2": 0.76, "optB88-vdW": 0.59, "HSE06-D3(BJ)": 0.86, "ωB97M-V": 1.05}, {"member": "amorphous HfO₂ with 6.7 OH per nm²", "note": "O–H* + BuCHCH₂ → O–(BuCHCH₂·H)*.", "r²SCAN+rVV10": 0.8, "rev-vdW-DF2": 0.84, "optB88-vdW": 0.75, "HSE06-D3(BJ)": 0.94, "ωB97M-V": 1.23}, {"member": "amorphous SiO₂ with 4.1 OH per nm²", "note": "O–H* + BuCHCH₂ → O–(BuCHCH₂·H)*. Its saddle is DFT's version of a proposed path's top, and wasn't joined to the reactants and the product, so a higher one may lie on the way. ", "r²SCAN+rVV10": 0.73, "rev-vdW-DF2": 0.7, "optB88-vdW": 0.51, "HSE06-D3(BJ)": 0.83, "ωB97M-V": 0.96}, {"member": "amorphous Si₃N₄ with 4.3 NH₂ and 4.3 NH per nm²", "note": "N–H* + BuCHCH₂ → N–(BuCHCH₂·H)*.", "r²SCAN+rVV10": 1.39, "rev-vdW-DF2": 1.36, "optB88-vdW": 1.26, "HSE06-D3(BJ)": 1.48, "ωB97M-V": 1.7}, {"member": "bare Cu(111)", "note": "BuCHCH₂ → C₆H₁₁* + H*, by C–H scission.", "r²SCAN+rVV10": -0.05, "rev-vdW-DF2": 0.32, "optB88-vdW": 0.33}, {"member": "bare Mo(110)", "note": "BuCHCH₂ → C₆H₁₁* + H*, by C–H scission.", "r²SCAN+rVV10": -1.86, "rev-vdW-DF2": -1.58, "optB88-vdW": -1.42}, {"member": "bare Ru(0001)", "note": "BuCHCH₂ → C₆H₁₁* + H*, by C–H scission.", "r²SCAN+rVV10": -1.9, "rev-vdW-DF2": -1.5, "optB88-vdW": -1.33}, {"member": "bare TiN(100)", "note": "BuCHCH₂ → C₆H₁₁* + H*, by C–H scission, on the face's metal atoms. Another reaction is quicker, but mostly turns back (BuCHCH₂ → C₆H₁₁* + H*, by C–H scission, with the H going to the face's N). The bound molecule comes within 2.9 Å of its periodic image, so its energy includes that contact.", "r²SCAN+rVV10": 0.47, "rev-vdW-DF2": 0.7, "optB88-vdW": 0.52}, {"member": "bare W(110)", "note": "BuCHCH₂ → C₆H₁₁* + H*, by C–H scission.", "r²SCAN+rVV10": -2.22, "rev-vdW-DF2": -1.81, "optB88-vdW": -1.61}, {"member": "methylated amorphous SiO₂ (a model of SiOCH), with 2.8 Si–CH₃ and 1.4 OH per nm²", "note": "O–H* + BuCHCH₂ → O–(BuCHCH₂·H)*.", "r²SCAN+rVV10": 1.18, "rev-vdW-DF2": 1.12, "optB88-vdW": 0.89, "HSE06-D3(BJ)": 1.24, "ωB97M-V": 1.33}], "agreement": {"margin": 0.03, "all methods": {"on_each_member's_sign": {"agree": 9, "disagree": 1}, "on_each_pair's_order": {"agree": 42, "disagree": 1, "too_close_to_tell": 2}}, "rev-vdW-DF2 against r²SCAN+rVV10": {"on_each_member's_sign": {"agree": 9, "disagree": 1}, "on_each_pair's_order": {"agree": 42, "disagree": 1, "too_close_to_tell": 2}, "mean_difference": 0.163, "mean_absolute_difference_as_percent_of_the_mean_size": 16.5, "mean_absolute_difference_in_changes_between_members_as_percent_of_their_mean_size": 14.6}, "optB88-vdW against r²SCAN+rVV10": {"on_each_member's_sign": {"agree": 9, "disagree": 1}, "on_each_pair's_order": {"agree": 42, "disagree": 1, "too_close_to_tell": 2}, "mean_difference": 0.121, "mean_absolute_difference_as_percent_of_the_mean_size": 25.5, "mean_absolute_difference_in_changes_between_members_as_percent_of_their_mean_size": 26.0}, "HSE06-D3(BJ) against r²SCAN+rVV10": {"on_each_member's_sign": {"agree": 5, "disagree": 0}, "on_each_pair's_order": {"agree": 9, "disagree": 0, "too_close_to_tell": 1}, "mean_difference": 0.102, "mean_absolute_difference_as_percent_of_the_mean_size": 10.5, "mean_absolute_difference_in_changes_between_members_as_percent_of_their_mean_size": 10.8}, "ωB97M-V against r²SCAN+rVV10": {"on_each_member's_sign": {"agree": 5, "disagree": 0}, "on_each_pair's_order": {"agree": 9, "disagree": 0, "too_close_to_tell": 1}, "mean_difference": 0.286, "mean_absolute_difference_as_percent_of_the_mean_size": 29.5, "mean_absolute_difference_in_changes_between_members_as_percent_of_their_mean_size": 36.4}}}, {"quantity": "the fastest reaction's barrier from the bound molecule, in eV", "methods_and_checks": ["Plane-wave PAW DFT on slabs in the DFT code. Learned potentials proposed the structures, r²SCAN+rVV10 converged them, and any other method is a single point on those. Energies have no zero-point terms. The fastest of the searched reactions is taken for each member, by transition-state theory at 250 °C and 10 Pa, so its sort can change along the series. No rate can exceed the gas's collisions with a site. A star marks what is bound to the surface, and an amorphous face is one small patch, whose sites may not be typical. A product can fall back until its by-product leaves, or until a further step uses it up, which is assumed to take a second. An H atom that splits off an arriving molecule on a metal is assumed not to return. This method's transition states missed our check against measurements: r²SCAN+rVV10 put 18 of 19, mostly of small molecules on silicon and metals, lower against the gas than experiments do, and was off by 0.38 eV on average (76% of their mean size, or 3.7 decades in a rate at 250 °C), and rev-vdW-DF2 by 0.30 eV (59%). A second check judged r²SCAN+rVV10's mean errors by pass marks that we fixed beforehand. Its measurements are mostly of small molecules, and its desorptions mostly of weakly bound ones, near 200 K. The 55 free-energy barriers to desorption from metals were 22% off, mostly too high, which passes, but is no better than guessing one value for all (rev-vdW-DF2 was 30% off, mostly too low, and misses). Without Au and Ag r²SCAN+rVV10's error is 32%, which would miss. The 31 on bare oxides and graphite were 18% off, which passes (rev-vdW-DF2 was 29% off, and misses). The 20 prefactors of desorption were 1.5 decades off, mostly too high, which only just passes, but is no better than guessing one value for all. The 16 free-energy barriers to a first reaction on metals were 26% off, mostly too low, which misses (rev-vdW-DF2 was 26% off, mostly too low, and misses). The 14 free-energy barriers to a layer's decomposition on metals were 51% off, mostly too high, which misses, and is no better than guessing one value for all (rev-vdW-DF2 was 50% off, and misses). The worst was four times too high, in a perfect layer that left its fragments no free site, and 3 more layers gave no value. The 10 chances that a precursor reacts at a collision were 4.2 decades off, too high in 8, which misses, and is no better than guessing one value for all (rev-vdW-DF2 was 4.0 decades off, too high in 8, and misses). About half of those references are our estimates from the dose that saturates a face, whereas the calculation is for its best site. The 12 chances that H₂ or CH₄ reacts at a collision with a metal were 1.6 decades off, too high in 12, which passes (rev-vdW-DF2 was 1.0 decades off, too high in 10, and passes). The 43 full layers' densities were 27% off, which misses. On metals the outcome was right for 42 of 43 molecules that react on heating, and 18 of 27 that leave whole, which misses. Another 5 of its slowest cases hadn't ended. No rate was checked for a precursor of Mo, Ru or Hf, on a native oxide, or for any precursor on a layer. These are calculated steps on ideal slabs, and no forecast of whether or where a film grows, even where the methods agree. A rule that we built on such steps called 22 of 50 published cases of selective deposition rightly (44%), where always saying “no selectivity” gets 25."], "members": [{"member": "amorphous Al₂O₃ with 7.2 OH per nm²", "note": "O–H* + BuCHCH₂ → O–(BuCHCH₂·H)*.", "r²SCAN+rVV10": 1.48, "rev-vdW-DF2": 1.45, "optB88-vdW": 1.49, "HSE06-D3(BJ)": 1.71, "ωB97M-V": 1.83}, {"member": "amorphous HfO₂ with 6.7 OH per nm²", "note": "O–H* + BuCHCH₂ → O–(BuCHCH₂·H)*.", "r²SCAN+rVV10": 1.68, "rev-vdW-DF2": 1.57, "optB88-vdW": 1.72, "HSE06-D3(BJ)": 1.98, "ωB97M-V": 2.17}, {"member": "amorphous SiO₂ with 4.1 OH per nm²", "note": "O–H* + BuCHCH₂ → O–(BuCHCH₂·H)*. Its saddle is DFT's version of a proposed path's top, and wasn't joined to the reactants and the product, so a higher one may lie on the way. ", "r²SCAN+rVV10": 1.53, "rev-vdW-DF2": 1.38, "optB88-vdW": 1.48, "HSE06-D3(BJ)": 1.65, "ωB97M-V": 1.81}, {"member": "amorphous Si₃N₄ with 4.3 NH₂ and 4.3 NH per nm²", "note": "N–H* + BuCHCH₂ → N–(BuCHCH₂·H)*.", "r²SCAN+rVV10": 2.04, "rev-vdW-DF2": 1.97, "optB88-vdW": 2.07, "HSE06-D3(BJ)": 2.27, "ωB97M-V": 2.42}, {"member": "bare Cu(111)", "note": "BuCHCH₂ → C₆H₁₁* + H*, by C–H scission.", "r²SCAN+rVV10": 0.9, "rev-vdW-DF2": 0.97, "optB88-vdW": 1.08}, {"member": "bare Mo(110)", "note": "BuCHCH₂ → C₆H₁₁* + H*, by C–H scission.", "r²SCAN+rVV10": 0.44, "rev-vdW-DF2": 0.44, "optB88-vdW": 0.52}, {"member": "bare Ru(0001)", "note": "BuCHCH₂ → C₆H₁₁* + H*, by C–H scission.", "r²SCAN+rVV10": 0.26, "rev-vdW-DF2": 0.26, "optB88-vdW": 0.32}, {"member": "bare TiN(100)", "note": "BuCHCH₂ → C₆H₁₁* + H*, by C–H scission, on the face's metal atoms. Another reaction is quicker, but mostly turns back (BuCHCH₂ → C₆H₁₁* + H*, by C–H scission, with the H going to the face's N). The bound molecule comes within 2.9 Å of its periodic image, so its energy includes that contact.", "r²SCAN+rVV10": 1.33, "rev-vdW-DF2": 1.39, "optB88-vdW": 1.38}, {"member": "bare W(110)", "note": "BuCHCH₂ → C₆H₁₁* + H*, by C–H scission.", "r²SCAN+rVV10": 0.28, "rev-vdW-DF2": 0.28, "optB88-vdW": 0.35}, {"member": "methylated amorphous SiO₂ (a model of SiOCH), with 2.8 Si–CH₃ and 1.4 OH per nm²", "note": "O–H* + BuCHCH₂ → O–(BuCHCH₂·H)*.", "r²SCAN+rVV10": 1.85, "rev-vdW-DF2": 1.76, "optB88-vdW": 1.75, "HSE06-D3(BJ)": 2.0, "ωB97M-V": 2.03}], "agreement": {"margin": 0.03, "all methods": {"on_each_member's_sign": {"agree": 10, "disagree": 0}, "on_each_pair's_order": {"agree": 41, "disagree": 2, "too_close_to_tell": 2}}, "rev-vdW-DF2 against r²SCAN+rVV10": {"on_each_member's_sign": {"agree": 10, "disagree": 0}, "on_each_pair's_order": {"agree": 42, "disagree": 1, "too_close_to_tell": 2}, "mean_difference": -0.032, "mean_absolute_difference_as_percent_of_the_mean_size": 4.9, "mean_absolute_difference_in_changes_between_members_as_percent_of_their_mean_size": 11.0}, "optB88-vdW against r²SCAN+rVV10": {"on_each_member's_sign": {"agree": 10, "disagree": 0}, "on_each_pair's_order": {"agree": 42, "disagree": 0, "too_close_to_tell": 3}, "mean_difference": 0.037, "mean_absolute_difference_as_percent_of_the_mean_size": 5.7, "mean_absolute_difference_in_changes_between_members_as_percent_of_their_mean_size": 10.9}, "HSE06-D3(BJ) against r²SCAN+rVV10": {"on_each_member's_sign": {"agree": 5, "disagree": 0}, "on_each_pair's_order": {"agree": 8, "disagree": 1, "too_close_to_tell": 1}, "mean_difference": 0.206, "mean_absolute_difference_as_percent_of_the_mean_size": 12.0, "mean_absolute_difference_in_changes_between_members_as_percent_of_their_mean_size": 30.6}, "ωB97M-V against r²SCAN+rVV10": {"on_each_member's_sign": {"agree": 5, "disagree": 0}, "on_each_pair's_order": {"agree": 8, "disagree": 1, "too_close_to_tell": 1}, "mean_difference": 0.336, "mean_absolute_difference_as_percent_of_the_mean_size": 19.6, "mean_absolute_difference_in_changes_between_members_as_percent_of_their_mean_size": 50.0}}}, {"quantity": "the fastest reaction's effective free-energy barrier G at 250 °C and 10 Pa, in eV, such that its rate for a site is (kT/h) exp(−G/kT)", "methods_and_checks": ["Plane-wave PAW DFT on slabs in the DFT code. Learned potentials proposed the structures, r²SCAN+rVV10 converged them, and any other method is a single point on those. Energies have no zero-point terms. The fastest of the searched reactions is taken for each member, by transition-state theory at 250 °C and 10 Pa, so its sort can change along the series. No rate can exceed the gas's collisions with a site. A star marks what is bound to the surface, and an amorphous face is one small patch, whose sites may not be typical. A product can fall back until its by-product leaves, or until a further step uses it up, which is assumed to take a second. An H atom that splits off an arriving molecule on a metal is assumed not to return. This method's transition states missed our check against measurements: r²SCAN+rVV10 put 18 of 19, mostly of small molecules on silicon and metals, lower against the gas than experiments do, and was off by 0.38 eV on average (76% of their mean size, or 3.7 decades in a rate at 250 °C), and rev-vdW-DF2 by 0.30 eV (59%). A second check judged r²SCAN+rVV10's mean errors by pass marks that we fixed beforehand. Its measurements are mostly of small molecules, and its desorptions mostly of weakly bound ones, near 200 K. The 55 free-energy barriers to desorption from metals were 22% off, mostly too high, which passes, but is no better than guessing one value for all (rev-vdW-DF2 was 30% off, mostly too low, and misses). Without Au and Ag r²SCAN+rVV10's error is 32%, which would miss. The 31 on bare oxides and graphite were 18% off, which passes (rev-vdW-DF2 was 29% off, and misses). The 20 prefactors of desorption were 1.5 decades off, mostly too high, which only just passes, but is no better than guessing one value for all. The 16 free-energy barriers to a first reaction on metals were 26% off, mostly too low, which misses (rev-vdW-DF2 was 26% off, mostly too low, and misses). The 14 free-energy barriers to a layer's decomposition on metals were 51% off, mostly too high, which misses, and is no better than guessing one value for all (rev-vdW-DF2 was 50% off, and misses). The worst was four times too high, in a perfect layer that left its fragments no free site, and 3 more layers gave no value. The 10 chances that a precursor reacts at a collision were 4.2 decades off, too high in 8, which misses, and is no better than guessing one value for all (rev-vdW-DF2 was 4.0 decades off, too high in 8, and misses). About half of those references are our estimates from the dose that saturates a face, whereas the calculation is for its best site. The 12 chances that H₂ or CH₄ reacts at a collision with a metal were 1.6 decades off, too high in 12, which passes (rev-vdW-DF2 was 1.0 decades off, too high in 10, and passes). The 43 full layers' densities were 27% off, which misses. On metals the outcome was right for 42 of 43 molecules that react on heating, and 18 of 27 that leave whole, which misses. Another 5 of its slowest cases hadn't ended. No rate was checked for a precursor of Mo, Ru or Hf, on a native oxide, or for any precursor on a layer. These are calculated steps on ideal slabs, and no forecast of whether or where a film grows, even where the methods agree. A rule that we built on such steps called 22 of 50 published cases of selective deposition rightly (44%), where always saying “no selectivity” gets 25."], "members": [{"member": "amorphous Al₂O₃ with 7.2 OH per nm²", "note": "O–H* + BuCHCH₂ → O–(BuCHCH₂·H)*. In r²SCAN+rVV10 that rate is 10^-9.0 s⁻¹.", "r²SCAN+rVV10": 2.29, "rev-vdW-DF2": 2.31, "optB88-vdW": 2.14, "HSE06-D3(BJ)": 2.4, "ωB97M-V": 2.59}, {"member": "amorphous HfO₂ with 6.7 OH per nm²", "note": "O–H* + BuCHCH₂ → O–(BuCHCH₂·H)*. In r²SCAN+rVV10 that rate is 10^-10.0 s⁻¹.", "r²SCAN+rVV10": 2.39, "rev-vdW-DF2": 2.44, "optB88-vdW": 2.35, "HSE06-D3(BJ)": 2.54, "ωB97M-V": 2.82}, {"member": "amorphous SiO₂ with 4.1 OH per nm²", "note": "O–H* + BuCHCH₂ → O–(BuCHCH₂·H)*. Its saddle is DFT's version of a proposed path's top, and wasn't joined to the reactants and the product, so a higher one may lie on the way. In r²SCAN+rVV10 that rate is 10^-7.6 s⁻¹.", "r²SCAN+rVV10": 2.15, "rev-vdW-DF2": 2.12, "optB88-vdW": 1.93, "HSE06-D3(BJ)": 2.25, "ωB97M-V": 2.38}, {"member": "amorphous Si₃N₄ with 4.3 NH₂ and 4.3 NH per nm²", "note": "N–H* + BuCHCH₂ → N–(BuCHCH₂·H)*. In r²SCAN+rVV10 that rate is 10^-15.4 s⁻¹.", "r²SCAN+rVV10": 2.95, "rev-vdW-DF2": 2.92, "optB88-vdW": 2.83, "HSE06-D3(BJ)": 3.05, "ωB97M-V": 3.27}, {"member": "bare Cu(111)", "note": "BuCHCH₂ → C₆H₁₁* + H*, by C–H scission. In r²SCAN+rVV10 that rate is 10^1.0 s⁻¹. By r²SCAN+rVV10 at 250 °C its H could return within a second, so its rate holds only if that H is carried off.", "r²SCAN+rVV10": 1.25, "rev-vdW-DF2": 1.62, "optB88-vdW": 1.63}, {"member": "bare Mo(110)", "note": "BuCHCH₂ → C₆H₁₁* + H*, by C–H scission. In r²SCAN+rVV10 that rate is 10^4.4 s⁻¹. Even unreacted, the molecule stays bound for over a second.", "r²SCAN+rVV10": 0.9, "rev-vdW-DF2": 0.9, "optB88-vdW": 0.9}, {"member": "bare Ru(0001)", "note": "BuCHCH₂ → C₆H₁₁* + H*, by C–H scission. In r²SCAN+rVV10 that rate is 10^4.4 s⁻¹. Even unreacted, the molecule stays bound for over a second.", "r²SCAN+rVV10": 0.9, "rev-vdW-DF2": 0.9, "optB88-vdW": 0.9}, {"member": "bare TiN(100)", "note": "BuCHCH₂ → C₆H₁₁* + H*, by C–H scission, on the face's metal atoms. Another reaction is quicker, but mostly turns back (BuCHCH₂ → C₆H₁₁* + H*, by C–H scission, with the H going to the face's N). No value is given, since a reaction is crossed far faster than any lasts, so that the rate would rest on what happens next. The bound molecule comes within 2.9 Å of its periodic image, so its energy includes that contact."}, {"member": "bare W(110)", "note": "BuCHCH₂ → C₆H₁₁* + H*, by C–H scission. In r²SCAN+rVV10 that rate is 10^4.4 s⁻¹. Even unreacted, the molecule stays bound for over a second.", "r²SCAN+rVV10": 0.9, "rev-vdW-DF2": 0.9, "optB88-vdW": 0.9}, {"member": "methylated amorphous SiO₂ (a model of SiOCH), with 2.8 Si–CH₃ and 1.4 OH per nm²", "note": "O–H* + BuCHCH₂ → O–(BuCHCH₂·H)*. In r²SCAN+rVV10 that rate is 10^-12.5 s⁻¹.", "r²SCAN+rVV10": 2.65, "rev-vdW-DF2": 2.6, "optB88-vdW": 2.37, "HSE06-D3(BJ)": 2.71, "ωB97M-V": 2.8}], "agreement": {"margin": 0.05, "all methods": {"on_each_member's_sign": {"agree": 9, "disagree": 0}, "on_each_pair's_order": {"agree": 32, "disagree": 0, "too_close_to_tell": 4}}, "rev-vdW-DF2 against r²SCAN+rVV10": {"on_each_member's_sign": {"agree": 9, "disagree": 0}, "on_each_pair's_order": {"agree": 33, "disagree": 0, "too_close_to_tell": 3}, "mean_difference": 0.0367, "mean_absolute_difference_as_percent_of_the_mean_size": 3.4, "mean_absolute_difference_in_changes_between_members_as_percent_of_their_mean_size": 11.6}, "optB88-vdW against r²SCAN+rVV10": {"on_each_member's_sign": {"agree": 9, "disagree": 0}, "on_each_pair's_order": {"agree": 32, "disagree": 0, "too_close_to_tell": 4}, "mean_difference": -0.0478, "mean_absolute_difference_as_percent_of_the_mean_size": 7.3, "mean_absolute_difference_in_changes_between_members_as_percent_of_their_mean_size": 21.3}, "HSE06-D3(BJ) against r²SCAN+rVV10": {"on_each_member's_sign": {"agree": 5, "disagree": 0}, "on_each_pair's_order": {"agree": 10, "disagree": 0}, "mean_difference": 0.104, "mean_absolute_difference_as_percent_of_the_mean_size": 4.2, "mean_absolute_difference_in_changes_between_members_as_percent_of_their_mean_size": 9.7}, "ωB97M-V against r²SCAN+rVV10": {"on_each_member's_sign": {"agree": 5, "disagree": 0}, "on_each_pair's_order": {"agree": 9, "disagree": 0, "too_close_to_tell": 1}, "mean_difference": 0.286, "mean_absolute_difference_as_percent_of_the_mean_size": 11.5, "mean_absolute_difference_in_changes_between_members_as_percent_of_their_mean_size": 33.2}}}]}